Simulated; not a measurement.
{"series": "Core levels after adsorption of HNMe2 on amorphous HfO₂", "what_changes": "how the surface is ended", "about": "These values are gathered from the members' own records, and the series may have further members that aren't given here. A pair of members is compared in the methods that have both. The methods disagree on it if two put it in opposite orders, each by more than any stated margin, and it's otherwise too close to tell if one is within that margin. Signs are counted likewise. A percentage is null where the mean size is within the margin. Agreement between methods doesn't show that they're right.", "quantities": [{"quantity": "N 1s binding energy from the clean face's vacuum level, in eV", "methods_and_checks": ["Plane-wave PAW DFT in VASP 6.6.1, as the difference of total energies with and without a core hole, corrected on a surface for the hole's periodic images. Each functional takes the same structure, which r²SCAN+rVV10 in our DFT code relaxed, mostly from a learned potential's proposal. Each element's binding energies are tied to one measured line, so the functionals' agreement on their size shows little, and it's their changes between members that test them. The runs have a frozen core, and on our test molecules r²SCAN's 2p shifts of Al, Si, P and S were on average 6 to 7% larger than all-electron PySCF's, by up to 0.6 eV, and some metals' were off by as large a share or more. A small shift whose initial- and final-state parts nearly cancel can be off by a larger one. A member with unlike atoms of an element gives the sort that its note names. Unless the quantity names an element, that atom can be of another element from one member to the next, as the one that binds comes first. Outside metals each face has its own zero, its vacuum level, so a change of binding energy between faces includes that of their potentials, and spectra wouldn't show it as it stands. Members can differ in their site and coverage, and their own records have the known errors."], "members": [{"member": "amorphous HfO₂ with 6.7 F per nm²", "note": "1s of N in HNMe2, bonded to H and 2 C, and to Hf of the surface; its sort is unchecked against measurements", "r²SCAN": 405.78, "HSE06": 405.86, "PBEsol": 405.84}, {"member": "amorphous HfO₂ with 6.7 OH per nm²", "note": "1s of N in HNMe2, bonded to H and 2 C, and to Hf of the surface; its sort is unchecked against measurements", "r²SCAN": 404.76, "HSE06": 404.84, "PBEsol": 404.77}], "agreement": {"margin": 0.1, "all methods": {"on_each_member's_sign": {"agree": 2, "disagree": 0}, "on_each_pair's_order": {"agree": 1, "disagree": 0}}, "HSE06 against r²SCAN": {"on_each_member's_sign": {"agree": 2, "disagree": 0}, "on_each_pair's_order": {"agree": 1, "disagree": 0}, "mean_difference": 0.08, "mean_absolute_difference_as_percent_of_the_mean_size": 0.0, "mean_absolute_difference_in_changes_between_members_as_percent_of_their_mean_size": 0.0}, "PBEsol against r²SCAN": {"on_each_member's_sign": {"agree": 2, "disagree": 0}, "on_each_pair's_order": {"agree": 1, "disagree": 0}, "mean_difference": 0.035, "mean_absolute_difference_as_percent_of_the_mean_size": 0.0, "mean_absolute_difference_in_changes_between_members_as_percent_of_their_mean_size": 4.9}}}, {"quantity": "shift from free HNMe2's N bonded to H and 2 C, in eV", "methods_and_checks": ["Plane-wave PAW DFT in VASP 6.6.1, as the difference of total energies with and without a core hole, corrected on a surface for the hole's periodic images. Each functional takes the same structure, which r²SCAN+rVV10 in our DFT code relaxed, mostly from a learned potential's proposal. Each element's binding energies are tied to one measured line, so the functionals' agreement on their size shows little, and it's their changes between members that test them. The runs have a frozen core, and on our test molecules r²SCAN's 2p shifts of Al, Si, P and S were on average 6 to 7% larger than all-electron PySCF's, by up to 0.6 eV, and some metals' were off by as large a share or more. A small shift whose initial- and final-state parts nearly cancel can be off by a larger one. A member with unlike atoms of an element gives the sort that its note names. Unless the quantity names an element, that atom can be of another element from one member to the next, as the one that binds comes first. Outside metals each face has its own zero, its vacuum level, so a change of binding energy between faces includes that of their potentials, and spectra wouldn't show it as it stands. Members can differ in their site and coverage, and their own records have the known errors."], "members": [{"member": "amorphous HfO₂ with 6.7 F per nm²", "note": "1s of N in HNMe2, bonded to H and 2 C, and to Hf of the surface; counted from free HNMe2's N bonded to H and 2 C; its sort is unchecked against measurements", "r²SCAN": 0.92, "HSE06": 0.98, "PBEsol": 0.87}, {"member": "amorphous HfO₂ with 6.7 OH per nm²", "note": "1s of N in HNMe2, bonded to H and 2 C, and to Hf of the surface; counted from free HNMe2's N bonded to H and 2 C; its sort is unchecked against measurements", "r²SCAN": -0.1, "HSE06": -0.03, "PBEsol": -0.19}], "agreement": {"margin": 0.1, "all methods": {"on_each_member's_sign": {"agree": 1, "disagree": 0, "too_close_to_tell": 1}, "on_each_pair's_order": {"agree": 1, "disagree": 0}}, "HSE06 against r²SCAN": {"on_each_member's_sign": {"agree": 1, "disagree": 0, "too_close_to_tell": 1}, "on_each_pair's_order": {"agree": 1, "disagree": 0}, "mean_difference": 0.065, "mean_absolute_difference_as_percent_of_the_mean_size": 12.7, "mean_absolute_difference_in_changes_between_members_as_percent_of_their_mean_size": 1.0}, "PBEsol against r²SCAN": {"on_each_member's_sign": {"agree": 1, "disagree": 0, "too_close_to_tell": 1}, "on_each_pair's_order": {"agree": 1, "disagree": 0}, "mean_difference": -0.07, "mean_absolute_difference_as_percent_of_the_mean_size": 13.7, "mean_absolute_difference_in_changes_between_members_as_percent_of_their_mean_size": 3.9}}}, {"quantity": "C 1s binding energy from the clean face's vacuum level, in eV", "methods_and_checks": ["Plane-wave PAW DFT in VASP 6.6.1, as the difference of total energies with and without a core hole, corrected on a surface for the hole's periodic images. Each functional takes the same structure, which r²SCAN+rVV10 in our DFT code relaxed, mostly from a learned potential's proposal. Each element's binding energies are tied to one measured line, so the functionals' agreement on their size shows little, and it's their changes between members that test them. The runs have a frozen core, and on our test molecules r²SCAN's 2p shifts of Al, Si, P and S were on average 6 to 7% larger than all-electron PySCF's, by up to 0.6 eV, and some metals' were off by as large a share or more. A small shift whose initial- and final-state parts nearly cancel can be off by a larger one. A member with unlike atoms of an element gives the sort that its note names. Unless the quantity names an element, that atom can be of another element from one member to the next, as the one that binds comes first. Outside metals each face has its own zero, its vacuum level, so a change of binding energy between faces includes that of their potentials, and spectra wouldn't show it as it stands. Members can differ in their site and coverage, and their own records have the known errors."], "members": [{"member": "amorphous HfO₂ with 6.7 F per nm²", "note": "1s of C in HNMe2, bonded to 3 H and N; its sort is unchecked against measurements", "r²SCAN": 291.52, "HSE06": 291.57, "PBEsol": 291.48}, {"member": "amorphous HfO₂ with 6.7 OH per nm²", "note": "1s of C in HNMe2, bonded to 3 H and N; its sort is unchecked against measurements", "r²SCAN": 290.77, "HSE06": 290.82, "PBEsol": 290.68}], "agreement": {"margin": 0.1, "all methods": {"on_each_member's_sign": {"agree": 2, "disagree": 0}, "on_each_pair's_order": {"agree": 1, "disagree": 0}}, "HSE06 against r²SCAN": {"on_each_member's_sign": {"agree": 2, "disagree": 0}, "on_each_pair's_order": {"agree": 1, "disagree": 0}, "mean_difference": 0.05, "mean_absolute_difference_as_percent_of_the_mean_size": 0.0, "mean_absolute_difference_in_changes_between_members_as_percent_of_their_mean_size": 0.0}, "PBEsol against r²SCAN": {"on_each_member's_sign": {"agree": 2, "disagree": 0}, "on_each_pair's_order": {"agree": 1, "disagree": 0}, "mean_difference": -0.065, "mean_absolute_difference_as_percent_of_the_mean_size": 0.0, "mean_absolute_difference_in_changes_between_members_as_percent_of_their_mean_size": 6.7}}}, {"quantity": "shift from free HNMe2's C bonded to 3 H and N, in eV", "methods_and_checks": ["Plane-wave PAW DFT in VASP 6.6.1, as the difference of total energies with and without a core hole, corrected on a surface for the hole's periodic images. Each functional takes the same structure, which r²SCAN+rVV10 in our DFT code relaxed, mostly from a learned potential's proposal. Each element's binding energies are tied to one measured line, so the functionals' agreement on their size shows little, and it's their changes between members that test them. The runs have a frozen core, and on our test molecules r²SCAN's 2p shifts of Al, Si, P and S were on average 6 to 7% larger than all-electron PySCF's, by up to 0.6 eV, and some metals' were off by as large a share or more. A small shift whose initial- and final-state parts nearly cancel can be off by a larger one. A member with unlike atoms of an element gives the sort that its note names. Unless the quantity names an element, that atom can be of another element from one member to the next, as the one that binds comes first. Outside metals each face has its own zero, its vacuum level, so a change of binding energy between faces includes that of their potentials, and spectra wouldn't show it as it stands. Members can differ in their site and coverage, and their own records have the known errors."], "members": [{"member": "amorphous HfO₂ with 6.7 F per nm²", "note": "1s of C in HNMe2, bonded to 3 H and N; counted from free HNMe2's C bonded to 3 H and N; its sort is unchecked against measurements", "r²SCAN": 0.12, "HSE06": 0.15, "PBEsol": 0.07}, {"member": "amorphous HfO₂ with 6.7 OH per nm²", "note": "1s of C in HNMe2, bonded to 3 H and N; counted from free HNMe2's C bonded to 3 H and N; its sort is unchecked against measurements", "r²SCAN": -0.63, "HSE06": -0.6, "PBEsol": -0.73}], "agreement": {"margin": 0.1, "all methods": {"on_each_member's_sign": {"agree": 1, "disagree": 0, "too_close_to_tell": 1}, "on_each_pair's_order": {"agree": 1, "disagree": 0}}, "HSE06 against r²SCAN": {"on_each_member's_sign": {"agree": 2, "disagree": 0}, "on_each_pair's_order": {"agree": 1, "disagree": 0}, "mean_difference": 0.03, "mean_absolute_difference_as_percent_of_the_mean_size": 8.0, "mean_absolute_difference_in_changes_between_members_as_percent_of_their_mean_size": 0.0}, "PBEsol against r²SCAN": {"on_each_member's_sign": {"agree": 1, "disagree": 0, "too_close_to_tell": 1}, "on_each_pair's_order": {"agree": 1, "disagree": 0}, "mean_difference": -0.075, "mean_absolute_difference_as_percent_of_the_mean_size": 20.0, "mean_absolute_difference_in_changes_between_members_as_percent_of_their_mean_size": 6.7}}}, {"quantity": "shift from the substrate's own line, of a surface atom that the species has changed, in eV", "methods_and_checks": ["Plane-wave PAW DFT in VASP 6.6.1, as the difference of total energies with and without a core hole, corrected on a surface for the hole's periodic images. Each functional takes the same structure, which r²SCAN+rVV10 in our DFT code relaxed, mostly from a learned potential's proposal. Each element's binding energies are tied to one measured line, so the functionals' agreement on their size shows little, and it's their changes between members that test them. The runs have a frozen core, and on our test molecules r²SCAN's 2p shifts of Al, Si, P and S were on average 6 to 7% larger than all-electron PySCF's, by up to 0.6 eV, and some metals' were off by as large a share or more. A small shift whose initial- and final-state parts nearly cancel can be off by a larger one. A member with unlike atoms of an element gives the sort that its note names. Unless the quantity names an element, that atom can be of another element from one member to the next, as the one that binds comes first. Outside metals each face has its own zero, its vacuum level, so a change of binding energy between faces includes that of their potentials, and spectra wouldn't show it as it stands. Members can differ in their site and coverage, and their own records have the known errors."], "members": [{"member": "amorphous HfO₂ with 6.7 F per nm²", "note": "4f7/2 of surface Hf bonded to 3 O and 3 F, and to N of the species; its sort is unchecked against measurements", "r²SCAN": 0.56, "HSE06": 0.59, "PBEsol": 0.53}, {"member": "amorphous HfO₂ with 6.7 OH per nm²", "note": "4f7/2 of surface Hf bonded to 6 O, and to N of the species; its sort is unchecked against measurements", "r²SCAN": 0.19, "HSE06": 0.2, "PBEsol": 0.16}], "agreement": {"margin": 0.1, "all methods": {"on_each_member's_sign": {"agree": 2, "disagree": 0}, "on_each_pair's_order": {"agree": 1, "disagree": 0}}, "HSE06 against r²SCAN": {"on_each_member's_sign": {"agree": 2, "disagree": 0}, "on_each_pair's_order": {"agree": 1, "disagree": 0}, "mean_difference": 0.02, "mean_absolute_difference_as_percent_of_the_mean_size": 5.3, "mean_absolute_difference_in_changes_between_members_as_percent_of_their_mean_size": 5.4}, "PBEsol against r²SCAN": {"on_each_member's_sign": {"agree": 2, "disagree": 0}, "on_each_pair's_order": {"agree": 1, "disagree": 0}, "mean_difference": -0.03, "mean_absolute_difference_as_percent_of_the_mean_size": 8.0, "mean_absolute_difference_in_changes_between_members_as_percent_of_their_mean_size": 0.0}}}]}